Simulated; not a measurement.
{"formula": "K2Cr(CO3)(PO4)", "space_group": "P2_1/m", "property": "magnetic ordering temperature, exchange couplings and magnons", "method": {"name": "r²SCAN+U (U = 1 eV on Cr) fit to collinear orders' energies, with a classical Monte Carlo", "program": "The DFT code and UppASD 6.0.2", "known_error": "On oxides and fluorides with a U it was mostly too low, and came within a quarter of the measured ordering temperature for 7 of 9 in our first test but only 1 of 11 in a second, where it gave 0.1 to 2 times the measured one, and it was far too high for a ferromagnetic iodide."}, "notes": ["These values belong to the calculated collinear order, which may well not be the real one, and another order would have others.", "The couplings are from the energies of collinear orders, with the relaxed crystal held. 16 runs were made, in cells of up to 48 atoms. The k-meshes have 16 to 30 points.", "The model leaves out anisotropy, which can hold a collinear order against a small gain.", "The Curie–Weiss temperature is much rougher than an ordering temperature, and can have the wrong sign where couplings compete.", "A coupling's neighbours are the number of such pairs that an atom of its first site has, on average.", "With the same couplings, quantum spins S would have mean-field and Curie–Weiss temperatures (S + 1)/S times as large as these classical ones.", "With a U the couplings and magnons may still be too strong. Classical spins order too low, which can hide that in the temperature.", "The remaining notes are on the crystal's structure and ground state.", "In our tests on oxides, the gap in r²SCAN with a U missed measured ones by 0.5 eV on average, and was about as often too wide as too narrow.", "r²SCAN+U can choose the wrong magnetic order, or give one to a crystal that really has none."], "caution": "Some of these results are doubtful; see the notes after them.", "structure": {"cell": {"a": 5.49, "b": 6.593, "c": 9.627, "beta": 91.24}, "sites": [["K", "4f", 0.2506, 0.0275, 0.2572], ["Cr", "2e", 0.2226, 0.25, 0.8576], ["C", "2e", 0.2635, 0.25, 0.6076], ["P", "2e", 0.7241, 0.25, 0.0667], ["O", "2e", 0.0552, 0.25, 0.6708], ["O", "2e", 0.288, 0.25, 0.4808], ["O", "2e", 0.4461, 0.25, 0.6984], ["O", "2e", 0.451, 0.25, 0.0213], ["O", "2e", 0.8886, 0.25, 0.9392], ["O", "4f", 0.2247, 0.5596, 0.8439]], "relaxed_in": "r²SCAN+U (U = 1 eV on Cr)", "starting_structure": "a calculated one from the Materials Project"}, "values": {"neel_temperature_K": null, "mean_field_temperature_K": null, "curie_weiss_temperature_K": -7.2, "model_keeps_the_order": false, "magnon_bandwidth_meV": null, "mean_spins_with_what_they_induce_μB": {"Cr": 3.0}, "chief_couplings": [{"pair": "Cr–Cr", "distance_Å": 4.97, "neighbours": 2, "spins": "opposed", "J_meV": -0.35}, {"pair": "Cr–Cr", "distance_Å": 5.23, "neighbours": 2, "spins": "opposed", "J_meV": -0.39}, {"pair": "Cr–Cr", "distance_Å": 5.49, "neighbours": 2, "spins": "parallel", "J_meV": 0.23}, {"pair": "Cr–Cr", "distance_Å": 6.59, "neighbours": 2, "spins": "parallel", "J_meV": -0.42}, {"pair": "Cr–Cr", "distance_Å": 7.97, "neighbours": 2, "spins": "opposed", "J_meV": 0.0}, {"pair": "Cr–Cr", "distance_Å": 8.27, "neighbours": 2, "spins": "opposed", "J_meV": 0.0}, {"pair": "Cr–Cr", "distance_Å": 8.58, "neighbours": 4, "spins": "parallel", "J_meV": 0.0}]}, "ground_state": {"method": "r²SCAN+U", "program": "dft", "energy_above_hull_meV_per_atom": 22, "magnetic_order": "antiferromagnetic"}, "notes_on_the_results": {"notes": ["They are fitted to E = −Σ J e·e over pairs of unit vectors, so a positive J favours parallel spins. There are 7 couplings, out to 8.6 Å, which take in those of longer bonds. The fit misses the energies by 0.00 meV per spin, where those energies span 1.6 meV per spin. One of the orders lies 0.10 meV per spin below the calculated order.", "All of one atom's couplings add up to: Cr +1.10 meV. In such a sum each counts as positive where it favours this order. In the model, parallel spins lie 1.5 meV per spin above this order, with the structure held.", "Cooled in UppASD, the model ends in a spiral or canted state, 0.26 meV per spin below this order. That gain is 32.1% of the cooled state's energy. In that state the Cr–Cr pairs at 5.23 Å that are opposed in this order have a mean cosine of −0.45, and the Cr–Cr pairs at 6.59 Å that are parallel in this order have a mean cosine of −0.60.", "In a classical Monte Carlo (UppASD) the cooled state orders at 2.5 K, against 6.3 K in mean field. Since that state isn't the collinear order that was calculated, neither of its temperatures is given as a value. In one direction its order has next to no stiffness, since its layers or chains are hardly coupled or since couplings cancel, and a lone layer or chain of such spins never quite orders. So the Monte Carlo's figure is only an estimate: the temperature at which the order spreads across the finite sample that was simulated, or across one of its layers. Whether and where the real crystal orders would depend on its anisotropy and on quantum fluctuations, which are left out."]}, "run_times": {"this_property": ["r²SCAN+U single point, 2 runs (24 atoms, 30 k-points, spin-polarised): 27 to 54 s each on 4 vCPUs (Intel Xeon).", "r²SCAN+U single point, 14 runs (48 atoms, spin-polarised): from 13 s to 48 s (both of those: 18 k-points) on 16 vCPUs (Intel Xeon), summing to 5.5 min.", "UppASD, classical Heisenberg Monte Carlo temperature scan with the model's ground state (2 spins and 16 couplings per cell, supercells of some thousands of spins): 98 s on 16 vCPUs (AMD EPYC).", "Together these used 2.0 vCPU-hours."]}}